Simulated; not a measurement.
{"formula": "MnP4", "space_group": "Cc", "property": "Seebeck coefficient against doping and temperature", "of": {"carriers": "electrons"}, "method": {"name": "Boltzmann equation at a constant relaxation time, on r²SCAN's bands with spin–orbit coupling", "program": "The DFT code and BoltzTraP2 26.3.1", "known_error": "In our tests on 18 doped crystals with gaps under 1 eV in r²SCAN, it missed 76 measured coefficients by 24 μV/K in the median, and nine in ten by under 100. Our checks add no k-points between the lines that a note describes, so a value can occasionally be off by several times what they show, above all where many bands cross near an edge, as in a supercell."}, "notes": ["Each mass is that of one parabolic band with as many electrons and the same conductivity or Seebeck coefficient. Those are of the electrons alone, and count the undoped crystal's own among them.", "The values without an axis are for grains of all orientations side by side. In so low a symmetry the axes are the conductivity's principal ones, which are found anew at each doping and temperature.", "While one sign of carrier conducts, the coefficient depends on how the relaxation time changes with energy, and not on its length. The second set of values has scattering in proportion to the density of states, which in doped crystals missed measurements by more, nearly always falling short, and sometimes had the wrong sign.", "Doping only moves the Fermi level in the static crystal's bands, which is crude at 10²¹ per cm³. Phonon drag and polarons are left out, and whether the crystal can be so doped or so heated isn't calculated."], "caution": "Some of these results are doubtful; see the notes after them.", "structure": {"cell": {"a": 5.096, "b": 10.503, "c": 10.859, "beta": 93.82}, "sites": [["Mn", "4a", 0, 0.1, 0], ["Mn", "4a", 0.2184, 0.2278, 0.2217], ["P", "4a", 0.0186, 0.1156, 0.7875], ["P", "4a", 0.0303, 0.4183, 0.7624], ["P", "4a", 0.1873, 0.4498, 0.9573], ["P", "4a", 0.1951, 0.2467, 0.4405], ["P", "4a", 0.2885, 0.0555, 0.5215], ["P", "4a", 0.3033, 0.2533, 0.021], ["P", "4a", 0.4135, 0.1199, 0.7113], ["P", "4a", 0.425, 0.4276, 0.6966]], "relaxed_in": "r²SCAN", "starting_structure": "a calculated one from the Materials Project"}, "values": {"net_doping_per_cm3": [1e+18, 1e+19, 1e+20, 1e+21], "seebeck_coefficient_microvolt_per_K": {"300 K": [-726, -528, -330, -135], "600 K": [-499, -567, -372, -171], "900 K": [123, -134, -384, -198]}, "seebeck_coefficient_with_scattering_by_density_of_states_microvolt_per_K": {"300 K": [-683, -485, -291, -119], "600 K": [64, -539, -362, -167], "900 K": [335, 193, -346, -198]}, "seebeck_coefficient_by_axis_microvolt_per_K": {"best conducting": {"300 K": [-726, -528, -330, -134], "600 K": [-654, -564, -366, -162], "900 K": [362, -254, -380, -183]}, "second": {"300 K": [-724, -526, -328, -135], "600 K": [-519, -571, -376, -176], "900 K": [72, 155, -392, -205]}, "third": {"300 K": [-728, -529, -332, -140], "600 K": [-192, -571, -384, -184], "900 K": [-240, -304, -382, -223]}}, "conductivity_over_relaxation_time_1e18_per_ohm_m_s": {"300 K": [0.01, 0.1, 1.0, 9.2], "600 K": [0.01, 0.076, 0.75, 6.8], "900 K": [0.13, 0.13, 0.6, 5.4]}, "conductivity_over_relaxation_time_by_axis_1e18_per_ohm_m_s": {"best conducting": {"300 K": [0.016, 0.16, 1.6, 14], "600 K": [0.013, 0.11, 1.1, 10], "900 K": [0.17, 0.16, 0.85, 7.6]}, "second": {"300 K": [0.0095, 0.095, 0.94, 8.4], "600 K": [0.0093, 0.07, 0.7, 6.3], "900 K": [0.14, 0.13, 0.57, 5.2]}, "third": {"300 K": [0.0056, 0.055, 0.55, 5.0], "600 K": [0.0074, 0.043, 0.42, 3.9], "900 K": [0.089, 0.11, 0.37, 3.4]}}, "undoped_seebeck_coefficient_microvolt_per_K": {"600 K": 202, "900 K": 152}, "undoped_seebeck_coefficient_with_scattering_by_density_of_states_microvolt_per_K": {"600 K": 556, "900 K": 345}, "undoped_seebeck_coefficient_by_axis_microvolt_per_K": {"best conducting": {"600 K": 511, "900 K": 378}, "second": {"600 K": 175, "900 K": 106}, "third": {"600 K": -333, "900 K": -222}}, "undoped_conductivity_over_relaxation_time_1e18_per_ohm_m_s": {"600 K": 0.0077, "900 K": 0.13}, "undoped_conductivity_over_relaxation_time_by_axis_1e18_per_ohm_m_s": {"best conducting": {"600 K": 0.0097, "900 K": 0.17}, "second": {"600 K": 0.0084, "900 K": 0.14}, "third": {"600 K": 0.0052, "900 K": 0.087}}, "undoped_carriers_of_each_sign_per_cm3": {"600 K": 3.5e+17, "900 K": 8.2e+18}, "fermi_level_above_the_conduction_band_bottom_eV": {"300 K": [-0.16, -0.1, -0.04, 0.04], "600 K": [-0.36, -0.25, -0.13, 0.0], "900 K": [-0.42, -0.38, -0.23, -0.04]}, "conductivity_mass_in_electron_masses": {"300 K": [2.7, 2.7, 2.8, 3.1], "600 K": [3.7, 3.7, 3.8, 4.2], "900 K": [4.8, 4.8, 4.8, 5.2]}, "seebeck_mass_in_electron_masses": {"300 K": [6.0, 6.0, 6.0, 5.3], "600 K": [4.2, 4.2, 4.2, 3.7], "900 K": [3.5, 3.5, 3.4, 3.2]}, "highest_power_factor_over_relaxation_time_1e10_W_per_m_K2_s": {"300 K": 18, "600 K": 20, "900 K": 21}, "doping_at_that_power_factor_per_cm3": {"300 K": 6e+20, "600 K": 8e+20, "900 K": 1e+21}, "seebeck_coefficient_at_that_power_factor_microvolt_per_K": {"300 K": -178, "600 K": -195, "900 K": -198}, "gap_of_these_bands_eV": 0.75}, "ground_state": {"method": "r²SCAN", "program": "dft", "energy_above_hull_meV_per_atom": 0, "magnetic_order": "none"}, "notes_on_the_results": {"notes": ["The undoped crystal's own electrons and holes change the coefficient by 10 μV/K or more up to 10¹⁸ per cm³ at 600 K and up to 10²⁰ at 900 K, and the second set's often at heavier doping and lower temperature too. Those values, of which some even have their sign reversed, hang on the gap, and on giving electrons and holes the same relaxation time. r²SCAN usually makes a gap too narrow. HSE06 gives these bands a gap of 1.70 eV.", "The bands have a gap of 0.75 eV, against a gap of 0.76 eV without spin–orbit coupling.", "Within 0.3 eV of their bottom, the conduction bands have minima at a point near k = (0.35, 0.99, −0.53) (2 valleys), at Γ (one valley), at the zone-boundary point k = (0, 0, 0.5) (one valley, in one spin–orbit branch, 0.16 eV higher), at a point near k = (0.38, 1, 0.03) (2 valleys, 0.17 eV higher) and further off at other points. Here k is in the reciprocal axes of the conventional cell. Valleys with a barrier of under 15 meV between them count as one. Where the coupling parts the spins, a valley that is named for a point may lie beside it. Where two bands cross, the interpolation can make the crossing look like a valley.", "The sums count the calculated bands' states within 1.2 eV of the band edges, with BoltzTraP2's limit on the Fermi function's argument (fd._FD_XMAX) set to 60. For the second set, our script finds the mean squared velocity at each energy in bins of 0.005 meV, on up to eight randomly shifted k-meshes.", "BoltzTraP2 interpolated the bands from 575 k-points that symmetry leaves distinct, and misses further points near the edges by about 1 meV. The crystal's lattice planes lie up to 10.8 Å apart, so each k-point near a band edge was put on a line of 12 across the zone, at right angles to those planes. As a check, the sums were repeated with lines of half as many, and with a Fourier series that is smoother from one line to the next, each time with other random shifts. That changes the given tables of Seebeck coefficients and conductivities by 5% or less, with a coefficient's size taken as at least 86 μV/K and at most 500.", "The undoped values hang on the gap, and the coefficient above all on the assumption that electrons and holes have the same relaxation time. At 300 K so few carriers cross the gap that they aren't given.", "The highest power factor is sought among the dopings of 10¹⁷ to 10²¹ per cm³ that give the coefficient the carriers' own sign, and leave the Fermi level within 0.5 eV of the gap. At 900 K it is still rising at one of those limits.", "The remaining notes are on the crystal's structure and ground state.", "At its size, the gap in r²SCAN is typically 20 to 40% too narrow, by our tests, and can be under half the real one."]}, "run_times": {"this_property": ["r²SCAN+SOC single point with band energies, 2 runs (20 atoms, 75 k-points): 47 s (bands at 47 k-points) and 2.3 min (bands at 205 k-points) on 16 vCPUs (AMD EPYC).", "r²SCAN+SOC single point with band energies, 2 runs (20 atoms, 75 k-points): 3.1 min (bands at 183 k-points) and 3.2 min (bands at 182 k-points) on 16 vCPUs (Intel Xeon).", "BoltzTraP2, band interpolation and Boltzmann transport, 3 runs (20 atoms, 36 bands): from 26 s (290 irreducible k-points) to 36 s (575 irreducible k-points) on 4 vCPUs (AMD EPYC), summing to 88 s.", "BoltzTraP2, band interpolation and search for valleys (20 atoms, 36 bands, 216 irreducible k-points): 2 s on 4 vCPUs (AMD EPYC).", "Together these used 2.6 vCPU-hours."]}}